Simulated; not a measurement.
{"formula": "PbCo(PO4)2", "space_group": "C2/m", "property": "electric field gradients and quadrupole couplings", "method": {"name": "r²SCAN+U (U = 2.3 eV on Co)", "program": "dft", "known_error": "In our tests on 74 crystals, none a known magnet or with a U, 83 quadrupole couplings lay typically 10% from the measured ones, but small ones can be far off, and in four salts with nearly degenerate d orbitals Fe's Mössbauer splittings were mostly 1.6 to 3 times too large."}, "notes": ["The gradients are for atoms at rest. Vzz is the tensor's principal value of largest size. A coupling is the size of eQVzz/h, for the isotope's tabulated quadrupole moment Q (Stone, IAEA, INDC(NDS)-0833, 2021). A site's number counts its element's sites in the structure's order.", "Spin–orbit coupling is left out, which can move the gradients at and beside Pb. In our tests it moved some heavy elements' by next to nothing, and Bi's in Bi₂Se₃ by over half.", "We haven't compared a gradient at Pb with measurement, so the known error doesn't cover it.", "The gradients are those of the magnetic state, whose order, uneven filling of the orbitals or slight distortion can give a site a gradient or an asymmetry that the structure's symmetry forbids. Where it makes a site's atoms differ, the largest is given. An NQR line leaves out the hyperfine field of that order, which would split it.", "The remaining notes are on the crystal's structure and ground state.", "In our tests on oxides, the gap in r²SCAN with a U missed measured ones by 0.5 eV on average, and was about as often too wide as too narrow.", "r²SCAN+U can choose the wrong magnetic order, or give one to a crystal that really has none."], "caution": "Some of these results are doubtful; see the notes after them.", "structure": {"cell": {"a": 8.004, "b": 5.332, "c": 6.721, "beta": 91.31}, "sites": [["Pb", "2a", 0, 0, 0], ["Co", "2c", 0, 0, 0.5], ["P", "4i", 0.3504, 0, 0.747], ["O", "4i", 0.2409, 0, 0.5647], ["O", "4i", 0.2621, 0, 0.9489], ["O", "8j", 0.0344, 0.2612, 0.2519]], "relaxed_in": "r²SCAN+U (U = 2.3 eV on Co)", "starting_structure": "a calculated one from the Open Quantum Materials Database"}, "values": {"sites": {"Pb": {"Vzz_1e21_V_per_m2": -13.2, "asymmetry": 0.98}, "Co": {"Vzz_1e21_V_per_m2": 9.01, "asymmetry": 0.76, "Vzz_axis": "along b", "isotope": "59Co", "quadrupole_coupling_size_MHz": 91.5, "highest_NQR_line_MHz": 18.4}, "P": {"Vzz_1e21_V_per_m2": -3.14, "asymmetry": 0.01}, "O1": {"Vzz_1e21_V_per_m2": 9.52, "asymmetry": 0.37, "isotope": "17O", "quadrupole_coupling_size_MHz": 5.89, "highest_NQR_line_MHz": 1.72}, "O2": {"Vzz_1e21_V_per_m2": 11.5, "asymmetry": 0.76, "isotope": "17O", "quadrupole_coupling_size_MHz": 7.12, "highest_NQR_line_MHz": 1.96}, "O3": {"Vzz_1e21_V_per_m2": -10.1, "asymmetry": 0.98, "isotope": "17O", "quadrupole_coupling_size_MHz": 6.27, "highest_NQR_line_MHz": 1.66}}}, "ground_state": {"method": "r²SCAN+U", "program": "dft", "energy_above_hull_meV_per_atom": 40, "magnetic_order": "antiferromagnetic"}, "notes_on_the_results": {"notes": ["By Löwdin's projections, Co's d orbitals hold 7.19 electrons, and dxy + dx²−y² − (dxz + dyz)/2 − dz² is +0.14, with z along the axis of Vzz. These counts move charge from anions to cations, so they compare only between sites with like neighbours, and to about 0.03 electron. A positive imbalance makes Vzz more positive, but uneven p orbitals, which aren't counted, often outweigh it.", "Where the asymmetry is near 1, Vzz's sign and axis say little.", "The remaining notes are on the crystal's structure and ground state.", "The electrons with a U may settle in several states, and this is the lowest that a search found in this cell.", "Its competing phases had fewer starts in their searches, so one with Co may have a lower state too, which would raise the energy above the hull."]}, "run_times": {"this_property": ["r²SCAN+U single point with electric field gradients (24 atoms, 144 k-points, spin-polarised): 78 s on 16 vCPUs (Intel Xeon).", "r²SCAN+U single point (24 atoms, 144 k-points, spin-polarised): 4.6 min on 16 vCPUs (Intel Xeon).", "Together these used 94 vCPU-minutes."]}}